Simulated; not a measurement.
{"material": "amorphous Nd₀.₉Sc₀.₁O₁.₅ on GaN", "family": "amorphous insulators on GaN and silicon carbide", "design": {"channel": "GaN", "host": "Nd", "guest": "Sc", "share": 0.1, "nitrogen": 0}, "what": "one periodic stack of amorphous Nd₀.₉Sc₀.₁O₁.₅ and GaN(0001), with two interfaces", "formula": "Ga120Nd36Sc4H18N120O69", "method": "Quenched from the melt with the learned potential PET-MAD, and partly relaxed in r²SCAN (our DFT code) with the channel's inner planes held. The barriers use this stack's line-up, HSE06 edges for the channel, and dielectric-dependent PBE0 edges for the vibrating glass. The channel is two mirrored halves, whose backs are capped with hydrogen and face each other across a gap.", "check_against_measurements": {"summary": "Barriers for holes were compared with 18 photoemission values from three groups, mostly of simple oxides on GaN. A change of insulator within one group's values was 0.63 eV off, against 1.03 eV for predicting no change, but among the metal oxides alone it was hardly better than predicting no change. Barriers for electrons failed the same check (1.6 eV off, no better than no change), and oxynitrides, the interface's own dipole and the other properties are unchecked.", "properties": {"barrier for holes": {"bar": "missed, with an error in a change of 0.63 eV, where 0.5 was allowed and predicting no change gives 1.03", "least_change_taken_as_resolved": "0.65 eV"}}, "failed": {"barrier for electrons": "an error in a change of 1.63 eV, against a bar of 0.50 and 1.60 for predicting no change"}}, "known_limit": "Against 12 measured cases on GaN and SiC, ten of this method's conduction edges were within about 0.8 eV, as often high as low. MgO's was about 3 eV too low, and that of an oxide of Al and Ti 1.5 eV too high. So a change in the barrier for electrons between insulators was no better than predicting none. Where our DFT code holds a lanthanide's 4f shell in the core, it uses pslibrary's PAW files with an added f projector. That projector was set by agreement with VASP, so a repeat in VASP isn't wholly independent.", "caveats": ["The learned potential treated Nd as La. DFT has Nd with its 4f shell in the core, so the edges leave out any 4f levels.", "By our own rule, a cell is partly crystallised if its cations' strongest Bragg peak is over half a perfect crystal's. Glassy ones have 0.15 to 0.4 of it, and some lie between.", "The hybrid's gaps of these glasses can miss those of real films by about 2 eV either way. Silica's is 9.9 eV against a measured 8.9 (Afanas'ev and Stesmans, 2000), and MgO's barriers on GaN are 2.3 eV for holes and 0.1 for electrons, against a measured 1.2 and 2.8 (Supardan and colleagues, 2019)."], "quench_ps": 13.8, "partly_crystallised": false, "strongest_bragg_peak_of_the_cations": 0.313, "barriers_ev": {"electrons": 1.985, "holes": 0.011}, "r2scan_gap_at_one_k_point_ev": 1.774, "largest_force_left_ev_angstrom": 0.324, "structure_from_learned_potential": {"lattice_angstrom": [[9.567, 5.524, 0.0], [-9.567, 5.524, 0.0], [0.0, 0.0, 49.217]], "sites_fractional": [["Ga", 0.0055, 0.4946, 0.5714], ["Ga", 0.1701, 0.8351, 0.5715], ["Ga", 0.0061, 0.0056, 0.5721], ["Ga", 0.1831, 0.3356, 0.5686], ["Ga", 0.3358, 0.6705, 0.5704], ["Ga", 0.3375, 0.1648, 0.5703], ["Ga", 0.5014, 0.5025, 0.5593], ["Ga", 0.6742, 0.838, 0.5698], ["Ga", 0.5043, 0.9974, 0.572], ["Ga", 0.6687, 0.3408, 0.5721], ["Ga", 0.8409, 0.6677, 0.5628], ["Ga", 0.8391, 0.1646, 0.5705], ["N", 0.1667, 0.6663, 0.5578], ["N", 0.3385, 0.9983, 0.5577], ["N", 0.1724, 0.1645, 0.5565], ["N", 0.338, 0.5084, 0.5548], ["N", 0.5054, 0.8332, 0.5569], ["N", 0.5028, 0.3351, 0.5561], ["N", 0.673, 0.6687, 0.5563], ["N", 0.8393, 0.0002, 0.5567], ["N", 0.6712, 0.1723, 0.5591], ["N", 0.8393, 0.4994, 0.5575], ["N", 0.0042, 0.8378, 0.5574], ["N", 0.0088, 0.331, 0.5575], ["Ga", 0.1663, 0.6668, 0.5179], ["Ga", 0.3344, 0.9992, 0.5179], ["Ga", 0.1671, 0.1659, 0.5173], ["Ga", 0.3305, 0.5011, 0.5153], ["Ga", 0.5002, 0.8337, 0.5175], ["Ga", 0.5, 0.3298, 0.5161], ["Ga", 0.6687, 0.6698, 0.5152], ["Ga", 0.835, 0.0009, 0.5174], ["Ga", 0.6669, 0.1665, 0.5185], ["Ga", 0.8341, 0.4973, 0.5168], ["Ga", 0.0035, 0.8371, 0.5169], ["Ga", 0.0006, 0.3325, 0.5176], ["N", 0.0, 0.5, 0.5043], ["N", 0.1667, 0.8333, 0.5043], ["N", 0.0, 0.0, 0.5043], ["N", 0.1667, 0.3333, 0.5043], ["N", 0.3333, 0.6667, 0.5043], ["N", 0.3333, 0.1667, 0.5043], ["N", 0.5, 0.5, 0.5043], ["N", 0.6667, 0.8333, 0.5043], ["N", 0.5, 0.0, 0.5043], ["N", 0.6667, 0.3333, 0.5043], ["N", 0.8333, 0.6667, 0.5043], ["N", 0.8333, 0.1667, 0.5043], ["Ga", 0.0, 0.5, 0.4645], ["Ga", 0.1667, 0.8333, 0.4645], ["Ga", 0.0, 0.0, 0.4645], ["Ga", 0.1667, 0.3333, 0.4645], ["Ga", 0.3333, 0.6667, 0.4645], ["Ga", 0.3333, 0.1667, 0.4645], ["Ga", 0.5, 0.5, 0.4645], ["Ga", 0.6667, 0.8333, 0.4645], ["Ga", 0.5, 0.0, 0.4645], ["Ga", 0.6667, 0.3333, 0.4645], ["Ga", 0.8333, 0.6667, 0.4645], ["Ga", 0.8333, 0.1667, 0.4645], ["N", 0.1667, 0.6667, 0.4515], ["N", 0.3333, 1.0, 0.4515], ["N", 0.1667, 0.1667, 0.4515], ["N", 0.3333, 0.5, 0.4515], ["N", 0.5, 0.8333, 0.4515], ["N", 0.5, 0.3333, 0.4515], ["N", 0.6667, 0.6667, 0.4515], ["N", 0.8333, 1.0, 0.4515], ["N", 0.6667, 0.1667, 0.4515], ["N", 0.8333, 0.5, 0.4515], ["N", 0.0, 0.8333, 0.4515], ["N", 1.0, 0.3333, 0.4515], ["Ga", 0.1667, 0.6667, 0.4118], ["Ga", 0.3333, 1.0, 0.4118], ["Ga", 0.1667, 0.1667, 0.4118], ["Ga", 0.3333, 0.5, 0.4118], ["Ga", 0.5, 0.8333, 0.4118], ["Ga", 0.5, 0.3333, 0.4118], ["Ga", 0.6667, 0.6667, 0.4118], ["Ga", 0.8333, 1.0, 0.4118], ["Ga", 0.6667, 0.1667, 0.4118], ["Ga", 0.8333, 0.5, 0.4118], ["Ga", 0.0, 0.8333, 0.4118], ["Ga", 1.0, 0.3333, 0.4118], ["N", 0.0, 0.5, 0.3988], ["N", 0.1667, 0.8333, 0.3988], ["N", 0.0, 0.0, 0.3988], ["N", 0.1667, 0.3333, 0.3988], ["N", 0.3333, 0.6667, 0.3988], ["N", 0.3333, 0.1667, 0.3988], ["N", 0.5, 0.5, 0.3988], ["N", 0.6667, 0.8333, 0.3988], ["N", 0.5, 0.0, 0.3988], ["N", 0.6667, 0.3333, 0.3988], ["N", 0.8333, 0.6667, 0.3988], ["N", 0.8333, 0.1667, 0.3988], ["Ga", 0.0, 0.5, 0.359], ["Ga", 0.1667, 0.8333, 0.359], ["Ga", 0.0, 0.0, 0.359], ["Ga", 0.1667, 0.3333, 0.359], ["Ga", 0.3333, 0.6667, 0.359], ["Ga", 0.3333, 0.1667, 0.359], ["Ga", 0.5, 0.5, 0.359], ["Ga", 0.6667, 0.8333, 0.359], ["Ga", 0.5, 0.0, 0.359], ["Ga", 0.6667, 0.3333, 0.359], ["Ga", 0.8333, 0.6667, 0.359], ["Ga", 0.8333, 0.1667, 0.359], ["N", 0.1667, 0.6667, 0.346], ["N", 0.3333, 1.0, 0.346], ["N", 0.1667, 0.1667, 0.346], ["N", 0.3333, 0.5, 0.346], ["N", 0.5, 0.8333, 0.346], ["N", 0.5, 0.3333, 0.346], ["N", 0.6667, 0.6667, 0.346], ["N", 0.8333, 1.0, 0.346], ["N", 0.6667, 0.1667, 0.346], ["N", 0.8333, 0.5, 0.346], ["N", 0.0, 0.8333, 0.346], ["N", 1.0, 0.3333, 0.346], ["H", 0.3333, 1.0, 0.3253], ["H", 0.1667, 0.1667, 0.3253], ["H", 0.3333, 0.5, 0.3253], ["H", 0.5, 0.8333, 0.3253], ["H", 0.6667, 0.6667, 0.3253], ["H", 0.6667, 0.1667, 0.3253], ["H", 0.8333, 0.5, 0.3253], ["H", 0.0, 0.8333, 0.3253], ["H", 1.0, 0.3333, 0.3253], ["Ga", 0.0019, 0.5041, 0.9962], ["Ga", 0.163, 0.846, 1.0], ["Ga", 0.999, 0.9974, 0.0093], ["Ga", 0.175, 0.334, 0.9986], ["Ga", 0.3352, 0.663, 0.9979], ["Ga", 0.3339, 0.1631, 0.0099], ["Ga", 0.5056, 0.5002, 0.999], ["Ga", 0.6667, 0.8346, 0.9973], ["Ga", 0.4914, 0.9888, 1.0], ["Ga", 0.6612, 0.319, 0.9976], ["Ga", 0.8344, 0.6661, 0.0021], ["Ga", 0.8428, 0.171, 0.9998], ["N", 0.1672, 0.6736, 0.0102], ["N", 0.3338, 0.9976, 0.0154], ["N", 0.1667, 0.1658, 0.0146], ["N", 0.3377, 0.4984, 0.0125], ["N", 0.4996, 0.8278, 0.0128], ["N", 0.5023, 0.3312, 0.0132], ["N", 0.6678, 0.6693, 0.0126], ["N", 0.8328, 0.9998, 0.0132], ["N", 0.6662, 0.1576, 0.0119], ["N", 0.8289, 0.4911, 0.0113], ["N", 0.9979, 0.8318, 0.0163], ["N", 0.0095, 0.3406, 0.0117], ["Ga", 0.1668, 0.6668, 0.0513], ["Ga", 0.3337, 0.9968, 0.0547], ["Ga", 0.1665, 0.1689, 0.0552], ["Ga", 0.3343, 0.5007, 0.0522], ["Ga", 0.4997, 0.8317, 0.0523], ["Ga", 0.504, 0.3367, 0.0537], ["Ga", 0.6666, 0.6679, 0.0524], ["Ga", 0.8297, 0.9994, 0.0536], ["Ga", 0.6662, 0.1655, 0.0521], ["Ga", 0.8334, 0.4978, 0.0519], ["Ga", 0.0001, 0.831, 0.0551], ["Ga", 0.0016, 0.3355, 0.0519], ["N", 0.0, 0.5, 0.0658], ["N", 0.1667, 0.8333, 0.0658], ["N", 0.0, 0.0, 0.0658], ["N", 0.1667, 0.3333, 0.0658], ["N", 0.3333, 0.6667, 0.0658], ["N", 0.3333, 0.1667, 0.0658], ["N", 0.5, 0.5, 0.0658], ["N", 0.6667, 0.8333, 0.0658], ["N", 0.5, 0.0, 0.0658], ["N", 0.6667, 0.3333, 0.0658], ["N", 0.8333, 0.6667, 0.0658], ["N", 0.8333, 0.1667, 0.0658], ["Ga", 0.0, 0.5, 0.1055], ["Ga", 0.1667, 0.8333, 0.1055], ["Ga", 0.0, 0.0, 0.1055], ["Ga", 0.1667, 0.3333, 0.1055], ["Ga", 0.3333, 0.6667, 0.1055], ["Ga", 0.3333, 0.1667, 0.1055], ["Ga", 0.5, 0.5, 0.1055], ["Ga", 0.6667, 0.8333, 0.1055], ["Ga", 0.5, 0.0, 0.1055], ["Ga", 0.6667, 0.3333, 0.1055], ["Ga", 0.8333, 0.6667, 0.1055], ["Ga", 0.8333, 0.1667, 0.1055], ["N", 0.1667, 0.6667, 0.1185], ["N", 0.3333, 1.0, 0.1185], ["N", 0.1667, 0.1667, 0.1185], ["N", 0.3333, 0.5, 0.1185], ["N", 0.5, 0.8333, 0.1185], ["N", 0.5, 0.3333, 0.1185], ["N", 0.6667, 0.6667, 0.1185], ["N", 0.8333, 1.0, 0.1185], ["N", 0.6667, 0.1667, 0.1185], ["N", 0.8333, 0.5, 0.1185], ["N", 0.0, 0.8333, 0.1185], ["N", 1.0, 0.3333, 0.1185], ["Ga", 0.1667, 0.6667, 0.1583], ["Ga", 0.3333, 1.0, 0.1583], ["Ga", 0.1667, 0.1667, 0.1583], ["Ga", 0.3333, 0.5, 0.1583], ["Ga", 0.5, 0.8333, 0.1583], ["Ga", 0.5, 0.3333, 0.1583], ["Ga", 0.6667, 0.6667, 0.1583], ["Ga", 0.8333, 1.0, 0.1583], ["Ga", 0.6667, 0.1667, 0.1583], ["Ga", 0.8333, 0.5, 0.1583], ["Ga", 0.0, 0.8333, 0.1583], ["Ga", 1.0, 0.3333, 0.1583], ["N", 0.0, 0.5, 0.1713], ["N", 0.1667, 0.8333, 0.1713], ["N", 0.0, 0.0, 0.1713], ["N", 0.1667, 0.3333, 0.1713], ["N", 0.3333, 0.6667, 0.1713], ["N", 0.3333, 0.1667, 0.1713], ["N", 0.5, 0.5, 0.1713], ["N", 0.6667, 0.8333, 0.1713], ["N", 0.5, 0.0, 0.1713], ["N", 0.6667, 0.3333, 0.1713], ["N", 0.8333, 0.6667, 0.1713], ["N", 0.8333, 0.1667, 0.1713], ["Ga", 0.0, 0.5, 0.2111], ["Ga", 0.1667, 0.8333, 0.2111], ["Ga", 0.0, 0.0, 0.2111], ["Ga", 0.1667, 0.3333, 0.2111], ["Ga", 0.3333, 0.6667, 0.2111], ["Ga", 0.3333, 0.1667, 0.2111], ["Ga", 0.5, 0.5, 0.2111], ["Ga", 0.6667, 0.8333, 0.2111], ["Ga", 0.5, 0.0, 0.2111], ["Ga", 0.6667, 0.3333, 0.2111], ["Ga", 0.8333, 0.6667, 0.2111], ["Ga", 0.8333, 0.1667, 0.2111], ["N", 0.1667, 0.6667, 0.2241], ["N", 0.3333, 1.0, 0.2241], ["N", 0.1667, 0.1667, 0.2241], ["N", 0.3333, 0.5, 0.2241], ["N", 0.5, 0.8333, 0.2241], ["N", 0.5, 0.3333, 0.2241], ["N", 0.6667, 0.6667, 0.2241], ["N", 0.8333, 1.0, 0.2241], ["N", 0.6667, 0.1667, 0.2241], ["N", 0.8333, 0.5, 0.2241], ["N", 0.0, 0.8333, 0.2241], ["N", 1.0, 0.3333, 0.2241], ["H", 0.3333, 1.0, 0.2448], ["H", 0.1667, 0.1667, 0.2448], ["H", 0.3333, 0.5, 0.2448], ["H", 0.5, 0.8333, 0.2448], ["H", 0.6667, 0.6667, 0.2448], ["H", 0.6667, 0.1667, 0.2448], ["H", 0.8333, 0.5, 0.2448], ["H", 0.0, 0.8333, 0.2448], ["H", 1.0, 0.3333, 0.2448], ["O", 0.7409, 0.3055, 0.7821], ["Nd", 0.5369, 0.2786, 0.6976], ["O", 0.2548, 0.3617, 0.6035], ["Nd", 0.4674, 0.4163, 0.6256], ["O", 0.4712, 0.9781, 0.7852], ["Nd", 0.2278, 0.0323, 0.6384], ["O", 0.3514, 0.465, 0.8255], ["O", 0.5119, 0.6241, 0.6467], ["O", 0.8709, 0.1769, 0.9632], ["O", 0.2902, 0.7195, 0.9008], ["O", 0.8454, 0.1487, 0.6077], ["O", 0.7593, 0.0252, 0.7526], ["Nd", 0.8162, 0.8293, 0.75], ["O", 0.6898, 0.8165, 0.7919], ["O", 0.1532, 0.8376, 0.6083], ["O", 0.6936, 0.5697, 0.8326], ["Nd", 0.4626, 0.8591, 0.8688], ["Nd", 0.8522, 0.978, 0.6404], ["O", 0.0183, 0.2791, 0.716], ["O", 0.377, 0.3088, 0.6653], ["O", 0.6028, 0.3943, 0.7386], ["Sc", 0.9884, 0.43, 0.6895], ["O", 0.0081, 0.7184, 0.8419], ["O", 0.6264, 0.7579, 0.7241], ["O", 0.3253, 0.1433, 0.7207], ["Nd", 0.4872, 0.1855, 0.7636], ["O", 0.4196, 0.2991, 0.7906], ["O", 0.8059, 0.4847, 0.8931], ["Nd", 0.6945, 0.2457, 0.8754], ["O", 0.5245, 0.9785, 0.6086], ["O", 0.544, 0.0605, 0.7177], ["O", 0.1574, 0.4712, 0.6643], ["O", 0.093, 0.6052, 0.792], ["Sc", 0.2335, 0.5435, 0.8088], ["Nd", 0.8319, 0.5006, 0.7451], ["Sc", 0.5159, 0.7913, 0.6265], ["O", 0.3316, 0.6444, 0.9607], ["O", 0.5284, 0.4847, 0.9625], ["Nd", 0.5018, 0.8407, 0.7526], ["O", 0.7859, 0.3364, 0.7047], ["Nd", 0.1588, 0.9844, 0.8761], ["Nd", 0.0665, 0.3137, 0.6302], ["O", 0.3354, 0.6713, 0.6076], ["O", 0.5409, 0.6847, 0.8825], ["O", 0.1205, 0.4013, 0.889], ["O", 0.3602, 0.7687, 0.7104], ["Nd", 0.779, 0.5063, 0.9398], ["O", 0.1102, 0.961, 0.8004], ["Nd", 0.3356, 0.4504, 0.8722], ["Nd", 0.9467, 0.1609, 0.8642], ["Nd", 0.6747, 0.1884, 0.6309], ["O", 0.1616, 0.0941, 0.9171], ["O", 0.4379, 0.4026, 0.9093], ["Nd", 0.0451, 0.341, 0.935], ["O", 0.12, 0.3532, 0.7898], ["O", 0.8374, 0.2044, 0.9051], ["O", 0.692, 0.0714, 0.8479], ["Nd", 0.2363, 0.7768, 0.9412], ["O", 0.8021, 0.6411, 0.7796], ["O", 0.9241, 0.7327, 0.7261], ["O", 0.0039, 0.5099, 0.9577], ["O", 0.3684, 0.1802, 0.6067], ["Nd", 0.5492, 0.5484, 0.796], ["O", 0.6728, 0.8567, 0.9601], ["O", 0.3699, 0.627, 0.7774], ["O", 0.9999, 0.6026, 0.6733], ["O", 0.5338, 0.0475, 0.9008], ["Nd", 0.779, 0.1232, 0.7098], ["O", 0.2625, 0.6672, 0.8418], ["Nd", 0.9648, 0.8891, 0.9382], ["O", 0.0542, 0.5507, 0.7242], ["O", 0.9063, 0.3787, 0.8476], ["Nd", 0.1949, 0.2109, 0.8086], ["Nd", 0.1934, 0.2251, 0.6995], ["O", 0.022, 0.0222, 0.6092], ["Nd", 0.6555, 0.0664, 0.9406], ["O", 0.5021, 0.1245, 0.6624], ["Nd", 0.1219, 0.7687, 0.7064], ["Nd", 0.2273, 0.8403, 0.8119], ["Nd", 0.7448, 0.093, 0.7988], ["Nd", 0.3578, 0.2461, 0.9414], ["O", 0.0582, 0.7864, 0.9087], ["O", 0.8834, 0.6978, 0.9667], ["O", 0.9323, 0.0835, 0.8184], ["Nd", 0.4511, 0.6303, 0.6916], ["O", 0.1596, 0.9208, 0.9662], ["O", 0.6604, 0.3727, 0.6085], ["O", 0.4438, 0.9573, 0.9638], ["O", 0.8667, 0.2014, 0.6618], ["Sc", 0.4499, 0.9448, 0.6835], ["Nd", 0.07, 0.5919, 0.8752], ["Nd", 0.8693, 0.5055, 0.8135], ["O", 0.0527, 0.0512, 0.6658], ["O", 0.0059, 0.4674, 0.6082], ["Nd", 0.521, 0.6487, 0.933], ["O", 0.3241, 0.9572, 0.8517], ["O", 0.9146, 0.9165, 0.8671], ["Nd", 0.8875, 0.8487, 0.8187], ["O", 0.7481, 0.6928, 0.9215], ["O", 0.3235, 0.4451, 0.7189], ["O", 0.199, 0.3035, 0.9625], ["O", 0.6861, 0.8226, 0.6067], ["Nd", 0.757, 0.6697, 0.8764], ["O", 0.1809, 0.2, 0.8565], ["Nd", 0.1467, 0.6632, 0.6361], ["O", 0.6368, 0.2829, 0.9603], ["O", 0.2561, 0.8673, 0.6662], ["O", 0.5807, 0.8996, 0.6632], ["Nd", 0.1687, 0.4598, 0.7482]]}, "structure_after_r2scan": {"lattice_angstrom": [[9.567, 5.524, 0.0], [-9.567, 5.524, 0.0], [0.0, 0.0, 49.217]], "sites_fractional": [["Ga", 0.0029, 0.4964, 0.5723], ["Ga", 0.1661, 0.8336, 0.5722], ["Ga", 0.0007, 0.0028, 0.5723], ["Ga", 0.1785, 0.3328, 0.5706], ["Ga", 0.3304, 0.6692, 0.5714], ["Ga", 0.3325, 0.1611, 0.571], ["Ga", 0.4992, 0.501, 0.5611], ["Ga", 0.6696, 0.836, 0.5707], ["Ga", 0.5015, 0.9951, 0.5729], ["Ga", 0.6639, 0.3393, 0.5726], ["Ga", 0.8384, 0.6678, 0.564], ["Ga", 0.8359, 0.165, 0.5708], ["N", 0.1634, 0.6659, 0.5577], ["N", 0.3358, 0.9961, 0.5579], ["N", 0.1685, 0.1636, 0.5569], ["N", 0.3347, 0.5057, 0.556], ["N", 0.5012, 0.8307, 0.5573], ["N", 0.4981, 0.3327, 0.5564], ["N", 0.6701, 0.6676, 0.5565], ["N", 0.8343, 0.9989, 0.5569], ["N", 0.6677, 0.1712, 0.5591], ["N", 0.8356, 0.4987, 0.5578], ["N", 0.0012, 0.8369, 0.5571], ["N", 0.007, 0.3323, 0.5581], ["Ga", 0.166, 0.6669, 0.5183], ["Ga", 0.3342, 0.9989, 0.5184], ["Ga", 0.1668, 0.1661, 0.5178], ["Ga", 0.3302, 0.501, 0.5164], ["Ga", 0.4997, 0.8335, 0.518], ["Ga", 0.4995, 0.33, 0.5166], ["Ga", 0.6683, 0.6695, 0.5158], ["Ga", 0.8343, 0.0006, 0.5178], ["Ga", 0.6663, 0.1663, 0.5189], ["Ga", 0.8339, 0.4976, 0.5174], ["Ga", 0.003, 0.8367, 0.5172], ["Ga", 0.0008, 0.3329, 0.5183], ["N", 0.0, 0.5, 0.5043], ["N", 0.1667, 0.8333, 0.5043], ["N", 0.0, 0.0, 0.5043], ["N", 0.1667, 0.3333, 0.5043], ["N", 0.3333, 0.6667, 0.5043], ["N", 0.3333, 0.1667, 0.5043], ["N", 0.5, 0.5, 0.5043], ["N", 0.6667, 0.8333, 0.5043], ["N", 0.5, 0.0, 0.5043], ["N", 0.6667, 0.3333, 0.5043], ["N", 0.8333, 0.6667, 0.5043], ["N", 0.8333, 0.1667, 0.5043], ["Ga", 0.0, 0.5, 0.4645], ["Ga", 0.1667, 0.8333, 0.4645], ["Ga", 0.0, 0.0, 0.4645], ["Ga", 0.1667, 0.3333, 0.4645], ["Ga", 0.3333, 0.6667, 0.4645], ["Ga", 0.3333, 0.1667, 0.4645], ["Ga", 0.5, 0.5, 0.4645], ["Ga", 0.6667, 0.8333, 0.4645], ["Ga", 0.5, 0.0, 0.4645], ["Ga", 0.6667, 0.3333, 0.4645], ["Ga", 0.8333, 0.6667, 0.4645], ["Ga", 0.8333, 0.1667, 0.4645], ["N", 0.1667, 0.6667, 0.4515], ["N", 0.3333, 1.0, 0.4515], ["N", 0.1667, 0.1667, 0.4515], ["N", 0.3333, 0.5, 0.4515], ["N", 0.5, 0.8333, 0.4515], ["N", 0.5, 0.3333, 0.4515], ["N", 0.6667, 0.6667, 0.4515], ["N", 0.8333, 1.0, 0.4515], ["N", 0.6667, 0.1667, 0.4515], ["N", 0.8333, 0.5, 0.4515], ["N", 0.0, 0.8333, 0.4515], ["N", 1.0, 0.3333, 0.4515], ["Ga", 0.1667, 0.6667, 0.4118], ["Ga", 0.3333, 1.0, 0.4118], ["Ga", 0.1667, 0.1667, 0.4118], ["Ga", 0.3333, 0.5, 0.4118], ["Ga", 0.5, 0.8333, 0.4118], ["Ga", 0.5, 0.3333, 0.4118], ["Ga", 0.6667, 0.6667, 0.4118], ["Ga", 0.8333, 1.0, 0.4118], ["Ga", 0.6667, 0.1667, 0.4118], ["Ga", 0.8333, 0.5, 0.4118], ["Ga", 0.0, 0.8333, 0.4118], ["Ga", 1.0, 0.3333, 0.4118], ["N", 0.0, 0.5, 0.3988], ["N", 0.1667, 0.8333, 0.3988], ["N", 0.0, 0.0, 0.3988], ["N", 0.1667, 0.3333, 0.3988], ["N", 0.3333, 0.6667, 0.3988], ["N", 0.3333, 0.1667, 0.3988], ["N", 0.5, 0.5, 0.3988], ["N", 0.6667, 0.8333, 0.3988], ["N", 0.5, 0.0, 0.3988], ["N", 0.6667, 0.3333, 0.3988], ["N", 0.8333, 0.6667, 0.3988], ["N", 0.8333, 0.1667, 0.3988], ["Ga", 0.0, 0.5, 0.359], ["Ga", 0.1667, 0.8333, 0.359], ["Ga", 0.0, 0.0, 0.359], ["Ga", 0.1667, 0.3333, 0.359], ["Ga", 0.3333, 0.6667, 0.359], ["Ga", 0.3333, 0.1667, 0.359], ["Ga", 0.5, 0.5, 0.359], ["Ga", 0.6667, 0.8333, 0.359], ["Ga", 0.5, 0.0, 0.359], ["Ga", 0.6667, 0.3333, 0.359], ["Ga", 0.8333, 0.6667, 0.359], ["Ga", 0.8333, 0.1667, 0.359], ["N", 0.1667, 0.6667, 0.346], ["N", 0.3333, 1.0, 0.346], ["N", 0.1667, 0.1667, 0.346], ["N", 0.3333, 0.5, 0.346], ["N", 0.5, 0.8333, 0.346], ["N", 0.5, 0.3333, 0.346], ["N", 0.6667, 0.6667, 0.346], ["N", 0.8333, 1.0, 0.346], ["N", 0.6667, 0.1667, 0.346], ["N", 0.8333, 0.5, 0.346], ["N", 0.0, 0.8333, 0.346], ["N", 1.0, 0.3333, 0.346], ["H", 0.3333, 1.0, 0.3253], ["H", 0.1667, 0.1667, 0.3253], ["H", 0.3333, 0.5, 0.3253], ["H", 0.5, 0.8333, 0.3253], ["H", 0.6667, 0.6667, 0.3253], ["H", 0.6667, 0.1667, 0.3253], ["H", 0.8333, 0.5, 0.3253], ["H", 0.0, 0.8333, 0.3253], ["H", 1.0, 0.3333, 0.3253], ["Ga", 0.9953, 0.5039, 0.9961], ["Ga", 0.1627, 0.8407, 0.9985], ["Ga", 0.9984, 0.9978, 0.0077], ["Ga", 0.1706, 0.3381, 0.9981], ["Ga", 0.3322, 0.6689, 0.9963], ["Ga", 0.3332, 0.1623, 0.0078], ["Ga", 0.5047, 0.5038, 0.998], ["Ga", 0.663, 0.8376, 0.9967], ["Ga", 0.4921, 0.9928, 0.0008], ["Ga", 0.6611, 0.3218, 0.9974], ["Ga", 0.8339, 0.6694, 0.0019], ["Ga", 0.843, 0.1723, 0.9993], ["N", 0.1634, 0.6707, 0.0104], ["N", 0.3301, 0.9969, 0.0153], ["N", 0.1666, 0.1682, 0.0132], ["N", 0.3363, 0.5027, 0.0115], ["N", 0.4967, 0.8294, 0.0131], ["N", 0.5, 0.3327, 0.0126], ["N", 0.6663, 0.6723, 0.0123], ["N", 0.8325, 0.0005, 0.013], ["N", 0.6675, 0.1612, 0.0122], ["N", 0.8261, 0.494, 0.012], ["N", 0.0005, 0.8344, 0.0157], ["N", 0.0065, 0.3419, 0.0121], ["Ga", 0.1663, 0.6665, 0.0509], ["Ga", 0.333, 0.9972, 0.0542], ["Ga", 0.1667, 0.169, 0.0541], ["Ga", 0.3344, 0.5017, 0.0513], ["Ga", 0.4991, 0.8315, 0.052], ["Ga", 0.5032, 0.3363, 0.0529], ["Ga", 0.6662, 0.6682, 0.0519], ["Ga", 0.8299, 0.9994, 0.053], ["Ga", 0.6668, 0.1662, 0.0519], ["Ga", 0.833, 0.4982, 0.0517], ["Ga", 0.0005, 0.8316, 0.0544], ["Ga", 0.0013, 0.3358, 0.0517], ["N", 0.0, 0.5, 0.0658], ["N", 0.1667, 0.8333, 0.0658], ["N", 0.0, 0.0, 0.0658], ["N", 0.1667, 0.3333, 0.0658], ["N", 0.3333, 0.6667, 0.0658], ["N", 0.3333, 0.1667, 0.0658], ["N", 0.5, 0.5, 0.0658], ["N", 0.6667, 0.8333, 0.0658], ["N", 0.5, 0.0, 0.0658], ["N", 0.6667, 0.3333, 0.0658], ["N", 0.8333, 0.6667, 0.0658], ["N", 0.8333, 0.1667, 0.0658], ["Ga", 0.0, 0.5, 0.1055], ["Ga", 0.1667, 0.8333, 0.1055], ["Ga", 0.0, 0.0, 0.1055], ["Ga", 0.1667, 0.3333, 0.1055], ["Ga", 0.3333, 0.6667, 0.1055], ["Ga", 0.3333, 0.1667, 0.1055], ["Ga", 0.5, 0.5, 0.1055], ["Ga", 0.6667, 0.8333, 0.1055], ["Ga", 0.5, 0.0, 0.1055], ["Ga", 0.6667, 0.3333, 0.1055], ["Ga", 0.8333, 0.6667, 0.1055], ["Ga", 0.8333, 0.1667, 0.1055], ["N", 0.1667, 0.6667, 0.1185], ["N", 0.3333, 1.0, 0.1185], ["N", 0.1667, 0.1667, 0.1185], ["N", 0.3333, 0.5, 0.1185], ["N", 0.5, 0.8333, 0.1185], ["N", 0.5, 0.3333, 0.1185], ["N", 0.6667, 0.6667, 0.1185], ["N", 0.8333, 1.0, 0.1185], ["N", 0.6667, 0.1667, 0.1185], ["N", 0.8333, 0.5, 0.1185], ["N", 0.0, 0.8333, 0.1185], ["N", 1.0, 0.3333, 0.1185], ["Ga", 0.1667, 0.6667, 0.1583], ["Ga", 0.3333, 1.0, 0.1583], ["Ga", 0.1667, 0.1667, 0.1583], ["Ga", 0.3333, 0.5, 0.1583], ["Ga", 0.5, 0.8333, 0.1583], ["Ga", 0.5, 0.3333, 0.1583], ["Ga", 0.6667, 0.6667, 0.1583], ["Ga", 0.8333, 1.0, 0.1583], ["Ga", 0.6667, 0.1667, 0.1583], ["Ga", 0.8333, 0.5, 0.1583], ["Ga", 0.0, 0.8333, 0.1583], ["Ga", 1.0, 0.3333, 0.1583], ["N", 0.0, 0.5, 0.1713], ["N", 0.1667, 0.8333, 0.1713], ["N", 0.0, 0.0, 0.1713], ["N", 0.1667, 0.3333, 0.1713], ["N", 0.3333, 0.6667, 0.1713], ["N", 0.3333, 0.1667, 0.1713], ["N", 0.5, 0.5, 0.1713], ["N", 0.6667, 0.8333, 0.1713], ["N", 0.5, 0.0, 0.1713], ["N", 0.6667, 0.3333, 0.1713], ["N", 0.8333, 0.6667, 0.1713], ["N", 0.8333, 0.1667, 0.1713], ["Ga", 0.0, 0.5, 0.2111], ["Ga", 0.1667, 0.8333, 0.2111], ["Ga", 0.0, 0.0, 0.2111], ["Ga", 0.1667, 0.3333, 0.2111], ["Ga", 0.3333, 0.6667, 0.2111], ["Ga", 0.3333, 0.1667, 0.2111], ["Ga", 0.5, 0.5, 0.2111], ["Ga", 0.6667, 0.8333, 0.2111], ["Ga", 0.5, 0.0, 0.2111], ["Ga", 0.6667, 0.3333, 0.2111], ["Ga", 0.8333, 0.6667, 0.2111], ["Ga", 0.8333, 0.1667, 0.2111], ["N", 0.1667, 0.6667, 0.2241], ["N", 0.3333, 1.0, 0.2241], ["N", 0.1667, 0.1667, 0.2241], ["N", 0.3333, 0.5, 0.2241], ["N", 0.5, 0.8333, 0.2241], ["N", 0.5, 0.3333, 0.2241], ["N", 0.6667, 0.6667, 0.2241], ["N", 0.8333, 1.0, 0.2241], ["N", 0.6667, 0.1667, 0.2241], ["N", 0.8333, 0.5, 0.2241], ["N", 0.0, 0.8333, 0.2241], ["N", 1.0, 0.3333, 0.2241], ["H", 0.3333, 1.0, 0.2448], ["H", 0.1667, 0.1667, 0.2448], ["H", 0.3333, 0.5, 0.2448], ["H", 0.5, 0.8333, 0.2448], ["H", 0.6667, 0.6667, 0.2448], ["H", 0.6667, 0.1667, 0.2448], ["H", 0.8333, 0.5, 0.2448], ["H", 0.0, 0.8333, 0.2448], ["H", 1.0, 0.3333, 0.2448], ["O", 0.7356, 0.3209, 0.7857], ["Nd", 0.4832, 0.2395, 0.7022], ["O", 0.237, 0.3528, 0.6061], ["Nd", 0.4447, 0.3898, 0.6285], ["O", 0.4566, 0.9847, 0.7875], ["Nd", 0.1909, 0.0257, 0.638], ["O", 0.3385, 0.4864, 0.8263], ["O", 0.4873, 0.5992, 0.6475], ["O", 0.872, 0.1783, 0.963], ["O", 0.2901, 0.6909, 0.8994], ["O", 0.8422, 0.156, 0.6077], ["O", 0.7396, 0.0306, 0.7503], ["Nd", 0.7918, 0.8368, 0.7505], ["O", 0.6927, 0.8478, 0.7943], ["O", 0.1372, 0.8323, 0.6084], ["O", 0.695, 0.6065, 0.8318], ["Nd", 0.4619, 0.8709, 0.8681], ["Nd", 0.8327, 0.984, 0.6397], ["O", 0.0044, 0.2964, 0.7151], ["O", 0.3423, 0.2655, 0.6651], ["O", 0.5795, 0.3742, 0.7392], ["Sc", 0.9815, 0.4598, 0.6925], ["O", 0.9977, 0.737, 0.8435], ["O", 0.5948, 0.7428, 0.7283], ["O", 0.2578, 0.0986, 0.7176], ["Nd", 0.5079, 0.2137, 0.7731], ["O", 0.4256, 0.327, 0.7959], ["O", 0.7633, 0.4823, 0.8943], ["Nd", 0.693, 0.259, 0.8755], ["O", 0.5244, 0.9771, 0.6092], ["O", 0.5164, 0.0514, 0.7197], ["O", 0.1349, 0.4837, 0.6643], ["O", 0.0812, 0.627, 0.7952], ["Sc", 0.2223, 0.5609, 0.8067], ["Nd", 0.8131, 0.5208, 0.743], ["Sc", 0.5014, 0.7678, 0.628], ["O", 0.33, 0.6684, 0.9592], ["O", 0.5272, 0.4945, 0.9613], ["Nd", 0.4894, 0.8625, 0.7508], ["O", 0.7789, 0.3572, 0.7049], ["Nd", 0.1488, 0.9999, 0.8721], ["Nd", 0.0502, 0.3247, 0.6317], ["O", 0.3202, 0.6722, 0.6083], ["O", 0.542, 0.7054, 0.8817], ["O", 0.0849, 0.4042, 0.8881], ["O", 0.3444, 0.7635, 0.7103], ["Nd", 0.7581, 0.5112, 0.9403], ["O", 0.1221, 0.9922, 0.8088], ["Nd", 0.3116, 0.4972, 0.8725], ["Nd", 0.9373, 0.1692, 0.8645], ["Nd", 0.6633, 0.1849, 0.6307], ["O", 0.1653, 0.0879, 0.9159], ["O", 0.3997, 0.4364, 0.9094], ["Nd", 0.0275, 0.3547, 0.9342], ["O", 0.1251, 0.3741, 0.7866], ["O", 0.817, 0.2099, 0.9056], ["O", 0.6798, 0.0745, 0.8486], ["Nd", 0.2843, 0.828, 0.9341], ["O", 0.7785, 0.649, 0.7782], ["O", 0.9084, 0.7513, 0.7256], ["O", 0.9719, 0.4945, 0.9586], ["O", 0.3509, 0.1671, 0.6073], ["Nd", 0.5399, 0.5734, 0.7979], ["O", 0.6557, 0.8677, 0.9604], ["O", 0.3589, 0.6478, 0.776], ["O", 0.9963, 0.6327, 0.6749], ["O", 0.4976, 0.0042, 0.906], ["Nd", 0.7646, 0.1492, 0.7083], ["O", 0.2538, 0.6779, 0.8427], ["Nd", 0.9802, 0.878, 0.9352], ["O", 0.0442, 0.5749, 0.727], ["O", 0.8805, 0.3973, 0.849], ["Nd", 0.1958, 0.2403, 0.8111], ["Nd", 0.1623, 0.2184, 0.6984], ["O", 0.0047, 0.0107, 0.609], ["Nd", 0.6563, 0.08, 0.9419], ["O", 0.5347, 0.1332, 0.6674], ["Nd", 0.1142, 0.797, 0.7076], ["Nd", 0.2261, 0.8573, 0.8134], ["Nd", 0.7358, 0.0886, 0.7998], ["Nd", 0.3382, 0.2733, 0.9387], ["O", 0.0731, 0.7885, 0.9062], ["O", 0.8772, 0.7015, 0.9668], ["O", 0.9311, 0.1062, 0.8189], ["Nd", 0.445, 0.6348, 0.6931], ["O", 0.161, 0.9079, 0.9645], ["O", 0.6453, 0.3662, 0.6088], ["O", 0.4515, 0.9802, 0.9652], ["O", 0.8407, 0.1823, 0.6606], ["Sc", 0.4389, 0.9376, 0.6832], ["Nd", 0.0652, 0.6117, 0.8744], ["Nd", 0.8589, 0.5281, 0.814], ["O", 0.031, 0.0589, 0.6641], ["O", 0.9997, 0.4784, 0.6092], ["Nd", 0.5174, 0.6657, 0.9312], ["O", 0.32, 0.9653, 0.8541], ["O", 0.9028, 0.9266, 0.8673], ["Nd", 0.8872, 0.8694, 0.82], ["O", 0.7446, 0.7073, 0.9221], ["O", 0.3086, 0.4381, 0.7161], ["O", 0.1845, 0.3169, 0.9613], ["O", 0.6736, 0.8117, 0.6072], ["Nd", 0.7417, 0.6807, 0.8764], ["O", 0.1677, 0.2173, 0.8578], ["Nd", 0.138, 0.6734, 0.6386], ["O", 0.6373, 0.2895, 0.9604], ["O", 0.2515, 0.8848, 0.6659], ["O", 0.5606, 0.8734, 0.6641], ["Nd", 0.172, 0.4789, 0.7454]]}, "definitions": "The barrier for holes is the channel's valence edge less the insulator's, and that for electrons is the insulator's conduction edge less the channel's. By our own rule, the glass's valence edge passes over one filled level for every 20 anions, which in oxides usually puts it 0.2 to 0.7 eV under the highest, and with nitrogen can put it further. Its conduction edge passes over up to as many empty levels that are spread over fewer than ten atoms.", "run_times": ["r²SCAN and HSE06 on the channel's crystal in our DFT code (4 atoms): 11 s on 16 vCPUs (Intel Xeon).", "melt, quench and vibrations of the glass with PET-MAD, 6 runs (95 atoms): 1,651 to 2,562 s each on 4 vCPUs (AMD EPYC).", "r²SCAN relaxation of the glass in our DFT code, 6 runs (95 atoms): 391 to 532 s each on 16 vCPUs (AMD EPYC, Intel Xeon).", "levels of the glass in our DFT code, once with HSE06 and twice with dielectric-dependent PBE0, 6 runs (95 atoms): 216 to 703 s each on 16 vCPUs (AMD EPYC, Intel Xeon).", "melt and quench of the insulator on the channel with PET-MAD, 10 runs (277 atoms): 896 to 1,455 s each on 16 vCPUs (AMD EPYC, Intel Xeon).", "r²SCAN relaxation of the stack in our DFT code, 10 runs (367 atoms): 586 to 1,243 s each on 16 vCPUs (AMD EPYC, Intel Xeon)."]}